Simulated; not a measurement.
{"formula": "RbLaPdO3", "space_group": "C2/m", "property": "refractive index and optical absorption", "method": {"name": "r²SCAN by independent particles, moved to HSE06's gap, without excitons, local fields, phonons or spin–orbit coupling", "program": "dft", "known_error": "In our tests on 54 crystals with direct gaps over 1.2 eV, it missed the refractive index measured below the gap by 3% on average, while Abbe numbers were about a quarter too high, and absorption near the edge was often only half the measured."}, "notes": ["The onsets share the error of HSE06's gap. We have no test on such crystals, and in our tests on nine compounds of Pd, Pt or Ir without moments, none an oxide, fluoride or chloride, HSE06 missed the measured gap by 0.3 eV on average, either way.", "Coordinates of k are in the reciprocal axes of the conventional cell."], "caution": "Some of these results are doubtful; see the notes after them.", "values": {"refractive_index_at_long_wavelengths": 2.14, "electronic_permittivity": 4.58, "refractive_index_at_589_nm": 2.24, "refractive_index_at_589_nm_by_polarisation": {"at 3° from c": 2.02, "nearly perpendicular to the bc plane": 2.29, "along b": 2.39}, "birefringence_at_long_wavelengths": 0.279, "birefringence_at_589_nm": 0.376, "abbe_number": null, "onset_of_direct_absorption_at_1_per_μm_eV": 3.27, "onset_above_band_gap_eV": 1.13, "onset_of_direct_absorption_at_10_per_μm_eV": 3.54, "direct_absorption_at_589_nm_per_μm": 0, "efficiency_of_an_ideal_solar_cell_0.5_μm_thick_by_direct_absorption_percent": 2.7}, "structure": {"cell": {"a": 13.509, "b": 3.997, "c": 7.804, "beta": 105.18}, "sites": [["Rb", "4i", 0.1398, 0, 0.0625], ["La", "4i", 0.1501, 0, 0.5797], ["Pd", "4i", 0.4921, 0, 0.7149], ["O", "4i", 0.0075, 0, 0.314], ["O", "4i", 0.3333, 0, 0.6296], ["O", "4i", 0.3519, 0, 0.2275]], "relaxed_in": "r²SCAN", "starting_structure": "a calculated one, made by putting other elements into a structure from the Materials Project or the Crystallography Open Database and relaxing it with the learned potential PET-OMat"}, "ground_state": {"method": "r²SCAN", "program": "dft", "energy_above_hull_meV_per_atom": 0, "magnetic_order": "none"}, "notes_on_the_results": {"notes": ["Every transition is moved up by 1.38 eV, which makes the least direct gap 2.55 eV, as in HSE06. The band gap in HSE06 is 2.14 eV, and without phonons nothing is absorbed between the two.", "The transition across r²SCAN's least direct gap, at the zone-boundary point k = (1, 0, 0), is forbidden or nearly so: its Kane energy 2|p|²/m is under 0.01 eV. The first transition at that point whose mean Kane energy is 1 eV or more lies 1.00 eV higher.", "Direct absorption that is under 1 per μm, but can still matter in a thick piece, begins at the least direct gap of 2.55 eV.", "Some polarisation reaches 1 per μm at 2.91 eV, but from 2.95 to 3.25 eV none does, and only at 3.51 eV do they all. The first polarisation lies at 5° from a and the last at 31° from a, 26° apart. In between, the strongest absorption falls back to 0.57 per μm, at 3.06 eV.", "Up to 10 eV, the mean ε₂, smoothed by 0.1 eV, has peaks of 3.2 at 3.7 eV, 3.2 at 4.9 eV, 6.4 at 6.8 eV and 2.9 at 7.8 eV.", "The mean index rises by 0.0928 from 656 to 486 nm, for an Abbe number of 13.4, which doesn't count, since the crystal absorbs at or near those wavelengths.", "Sunlight (AM1.5G) offers 11.8 mA/cm² above the band gap of 2.14 eV, of which a film 500 nm thick on a mirror, with no reflection at its front, absorbs 1.7 by direct transitions. With only the radiative loss of a perfect absorber with that gap, a film's efficiency would be 2.7%. With so indirect a gap a real film also absorbs with a phonon's help, as silicon does, and could be far more efficient. That is as uncertain as the absorption near the edge.", "The shift exceeds the gap that it corrects, so the strength of the absorption near the edge is uncertain. r²SCAN misplaces the f levels of La, so the transitions from or to them are unreliable.", "A weaker band lies below the main absorption, and the onset at 1 per μm may be either's.", "The remaining notes are on the crystal's structure and ground state.", "In our tests on compounds of Rh, Ir, Pd, Pt or Au with oxygen or a halogen, so narrow a gap in r²SCAN was typically 45 to 65% narrower than HSE06's, which may itself be too wide."]}, "run_times": {"this_property": ["HSE06 single point with band energies (12 atoms, 80 k-points, bands at 3 k-points): 24 s on 16 vCPUs (Intel Xeon).", "r²SCAN single point with independent-particle optics (12 atoms, 200 k-points, 100-point k-mesh for the optics, 132 bands, k·p interpolation between the k-points): 1.9 min on 4 vCPUs (Intel Xeon).", "r²SCAN single point with independent-particle optics (12 atoms, 200 k-points, 1 k-point for the optics, 51 empty bands): 42 s on 4 vCPUs (Intel Xeon).", "Together these used 17 vCPU-minutes."]}}